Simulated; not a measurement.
{"formula": "YCdIO6", "space_group": "P-31c", "property": "electric field gradients and quadrupole couplings", "method": {"name": "r²SCAN", "program": "dft", "known_error": "In our tests on 74 crystals, 83 quadrupole couplings of various elements lay typically 10% from the measured ones, and within 25% four times in five, though small ones can be far off."}, "notes": ["The gradients are for atoms at rest. Vzz is the tensor's principal value of largest size. A coupling is the size of eQVzz/h, for the isotope's tabulated quadrupole moment Q (Stone, IAEA, INDC(NDS)-0833, 2021).", "Spin–orbit coupling is left out, which can move the gradients at and beside I. In our tests it moved some heavy elements' by next to nothing, and Bi's in Bi₂Se₃ by over half.", "The remaining notes are on the crystal's structure and ground state.", "The gap of an oxide of Zn, Cd, In or tetravalent Sn in r²SCAN is often half the real one."], "structure": {"cell": {"a": 5.559, "c": 9.057}, "sites": [["Y", "2c", "1/3", "2/3", 0.25], ["Cd", "2b", 0, 0, 0], ["I", "2d", "2/3", "1/3", 0.25], ["O", "12i", 0.0508, 0.3866, 0.6337]], "relaxed_in": "r²SCAN", "starting_structure": "a calculated one from the Alexandria database"}, "values": {"sites": {"Y": {"Vzz_1e21_V_per_m2": 11.8, "asymmetry": 0.0}, "Cd": {"Vzz_1e21_V_per_m2": 2.78, "asymmetry": 0.0}, "I": {"Vzz_1e21_V_per_m2": 1.48, "asymmetry": 0.0, "Vzz_axis": "along c", "isotope": "127I", "quadrupole_coupling_size_MHz": 24.7, "highest_NQR_line_MHz": 7.4}, "O": {"Vzz_1e21_V_per_m2": 14.5, "asymmetry": 0.29, "isotope": "17O", "quadrupole_coupling_size_MHz": 8.99, "highest_NQR_line_MHz": 2.66}}}, "ground_state": {"method": "r²SCAN", "program": "dft", "energy_above_hull_meV_per_atom": 55, "magnetic_order": "none"}, "notes_on_the_results": {"notes": ["By Löwdin's projections, I's p orbital along the axis of Vzz holds 0.82 electrons, and the two across it 0.82 each on average. These counts move charge from anions to cations, so they compare only between sites with like neighbours, and to about 0.03 electron. In our tests an imbalance of under 0.2 electron followed the gradient poorly."]}, "run_times": {"this_property": ["r²SCAN single point with electric field gradients (18 atoms, 196 k-points): 19 s on 4 vCPUs (Intel Xeon).", "r²SCAN single point (18 atoms, 196 k-points): 33 s on 4 vCPUs (Intel Xeon).", "Together these used 3.5 vCPU-minutes."]}}